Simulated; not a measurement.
{"formula": "Y4ScZn", "space_group": "P4/mmm", "property": "plasma frequency and Fermi velocity", "method": {"name": "r²SCAN", "program": "The DFT code and BoltzTraP2 26.3.1", "known_error": "In our tests on 28 metals, its plasma frequencies missed the measured ones by 13% in the median and were mostly too high, most of all in the magnets Fe and FeSn, at 1.7 and 2.6 times the measured."}, "notes": ["BoltzTraP2 interpolated the bands from 198 irreducible k-points. The sums over the Fermi surface are at 300 K, without spin–orbit coupling. The plasma frequency is Drude's, unscreened. All electrons are taken to have one mean free path λ, which isn't calculated. Correlations that make electrons heavier are left out.", "These are the figures of the magnetic order that is given, and can change much with that order.", "The remaining notes are on the crystal's structure and ground state.", "r²SCAN can give a metal moments that are too large, or that the real one lacks, and can choose the wrong order."], "values": {"plasma_frequency_eV": 2.51, "rms_fermi_velocity_1e5_m_per_s": 2.64, "resistivity_times_mean_free_path_1e-16_ohm_m2": 22.2, "lowest_plasma_frequency_eV": 0.72, "highest_plasma_frequency_eV": 3.04, "resistivity_times_mean_free_path_along_best_axis_1e-16_ohm_m2": 15.3, "resistivity_times_mean_free_path_along_worst_axis_1e-16_ohm_m2": 214}, "structure": {"cell": {"a": 3.601, "c": 13.18}, "sites": [["Y", "2g", 0, 0, 0.3656], ["Y", "2h", 0.5, 0.5, 0.1745], ["Sc", "1a", 0, 0, 0], ["Zn", "1d", 0.5, 0.5, 0.5]], "relaxed_in": "r²SCAN", "starting_structure": "a calculated one from the Alexandria database"}, "ground_state": {"method": "r²SCAN", "program": "dft", "energy_above_hull_meV_per_atom": 63, "magnetic_order": "antiferromagnetic"}, "notes_on_the_results": {"notes": ["The plasma frequency is 3.04 eV in the ab plane and 0.72 along c, with a root mean square of 2.51. On their own k-mesh, these sums have 0.99 states per eV and atom at the Fermi level.", "The resistivity times λ is 15.3 × 10⁻¹⁶ Ω m² in the ab plane and 214 along c, with a harmonic mean of 22.2."]}, "run_times": {"this_property": ["r²SCAN single point with band energies, 5 runs (12 atoms, 256 k-points, spin-polarised): from 24 s (bands at 42 k-points) to 49 s (bands at 320 k-points) on 16 vCPUs (AMD EPYC), summing to 3.0 min.", "BoltzTraP2, band interpolation and Boltzmann transport, 3 runs (12 atoms, 26 bands): from 5 s (84 irreducible k-points) to 6 s (42 irreducible k-points) on 4 vCPUs (AMD EPYC), summing to 16 s.", "Together these used 49 vCPU-minutes."]}}